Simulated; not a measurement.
{"formula": "Mg9Ag11In4", "space_group": "Cmmm", "property": "electric field gradients and quadrupole couplings", "method": {"name": "r²SCAN", "program": "dft", "known_error": "In our tests on 74 crystals, 83 quadrupole couplings of various elements lay typically 10% from the measured ones, and within 25% four times in five, though small ones can be far off."}, "notes": ["The gradients are for atoms at rest. Vzz is the tensor's principal value of largest size. A coupling is the size of eQVzz/h, for the isotope's tabulated quadrupole moment Q (Stone, IAEA, INDC(NDS)-0833, 2021). A site's number counts its element's sites in the structure's order.", "Spin–orbit coupling is left out, which can move the gradients at and beside In. In our tests it moved some heavy elements' by next to nothing, and Bi's in Bi₂Se₃ by over half."], "caution": "Some of these results are doubtful; see the notes after them.", "structure": {"cell": {"a": 14.442, "b": 19.607, "c": 3.23}, "sites": [["Mg", "2a", 0, 0, 0], ["Mg", "8p", 0.1064, 0.4044, 0], ["Mg", "8p", 0.1163, 0.2316, 0], ["Ag", "2c", 0.5, 0, 0.5], ["Ag", "4h", 0.2991, 0, 0.5], ["Ag", "4j", 0, 0.1322, 0.5], ["Ag", "4j", 0, 0.3133, 0.5], ["Ag", "8q", 0.2255, 0.3213, 0.5], ["In", "8p", 0.1681, 0.0817, 0]], "relaxed_in": "r²SCAN", "starting_structure": "a calculated one from the Alexandria database"}, "values": {"sites": {"Mg1": {"Vzz_1e21_V_per_m2": 1.49, "asymmetry": 0.39, "isotope": "25Mg", "quadrupole_coupling_size_MHz": 7.15, "highest_NQR_line_MHz": 2.09}, "Mg2": {"Vzz_1e21_V_per_m2": 0.47, "asymmetry": 0.1, "isotope": "25Mg", "quadrupole_coupling_size_MHz": 2.27, "highest_NQR_line_MHz": 0.68}, "Mg3": {"Vzz_1e21_V_per_m2": 0.33, "asymmetry": 0.55, "isotope": "25Mg", "quadrupole_coupling_size_MHz": 1.58, "highest_NQR_line_MHz": 0.451}, "Ag1": {"Vzz_1e21_V_per_m2": -5.06, "asymmetry": 0.08}, "Ag2": {"Vzz_1e21_V_per_m2": -2.58, "asymmetry": 0.41}, "Ag3": {"Vzz_1e21_V_per_m2": null}, "Ag4": {"Vzz_1e21_V_per_m2": 2.39, "asymmetry": 0.12}, "Ag5": {"Vzz_1e21_V_per_m2": -2.0, "asymmetry": 0.23}, "In": {"Vzz_1e21_V_per_m2": 6.75, "asymmetry": 0.94, "Vzz_axis": "along c (towards a neighbouring In)", "isotope": "115In", "quadrupole_coupling_size_MHz": 126, "highest_NQR_line_MHz": 19.4}}}, "ground_state": {"method": "r²SCAN", "program": "dft", "energy_above_hull_meV_per_atom": 37, "magnetic_order": "none"}, "notes_on_the_results": {"notes": ["In 10²¹ V/m², Vzz comes out as −0.63 (asymmetry 0.59) at Ag3. That isn't given as a value, since it changes much with the k-points.", "At In, a coarser mesh of k-points changes the gradient by 7%.", "By Löwdin's projections, In's p orbital along the axis of Vzz holds 0.77 electrons, and the two across it 1.03 each on average. These counts move charge from anions to cations, so they compare only between sites with like neighbours, and to about 0.03 electron. In our tests such counts followed large changes of a gradient, but not always those of about 10%.", "At Mg1, Mg2, Mg3, Ag1, Ag2, Ag4 and Ag5, a coarser mesh of k-points may change the gradient by up to a quarter, or by 0.04 × 10²¹ V/m² where it is small.", "Where the asymmetry is near 1, Vzz's sign and axis say little."]}, "run_times": {"this_property": ["r²SCAN single point with electric field gradients, 2 runs (24 atoms): 32 s (216 k-points) and 53 s (480 k-points) on 16 vCPUs (Intel Xeon).", "r²SCAN single point (24 atoms, 216 k-points): 46 s on 16 vCPUs (Intel Xeon).", "Together these used 35 vCPU-minutes."]}}